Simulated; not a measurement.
{"formula": "Na5AuO3", "space_group": "C2/m", "property": "orbital make-up of the electronic states", "method": {"name": "r²SCAN, with Löwdin's projections of the states", "program": "our DFT code", "known_error": "In our tests on 61 crystals, our DFT code and VASP agreed within 0.05 eV on a centre and 1 point on a share nine times in ten, but another choice of orbitals often changes a share by 10 to 60% of itself, and typically moves a centre by 0.1 eV, or by 0.3 for an early metal's d and 0.7 for a metal's p."}, "notes": ["Our DFT code projects the states on free atoms' orbitals, made orthogonal by Löwdin's method, and our own script averages over energy, so counts and shares are approximate.", "A shell's centre is the mean energy of the middle 80% of its filled states, over all its element's atoms, and its marks are the means around their 10% and 90% points. Its count includes its share of the bonds, so a formally empty shell has one too.", "What a shell has below the lowest energy that is counted, as in the 2s bands of N, O and F, is left out, so its count can be short.", "Energies are from the valence-band top, and states are counted down to −12 eV. A shell may have gaps between its marks, so its centre is a mean and needn't be a level. Weight in a distant band can pull a mark far out, and the centre too.", "The shares of the highest filled and the lowest empty state are means over any states that are degenerate with them. Those within 0.3 eV can differ, since a flatter band nearby can outweigh that state.", "These states are calculated without spin–orbit coupling, which would split Au 5d.", "The remaining notes are on the crystal's structure and ground state.", "In our tests on compounds of Rh, Ir, Pd, Pt or Au with oxygen or a halogen, the gap in r²SCAN was typically 30 to 50% narrower than HSE06's, which may itself be too wide."], "caution": "Some of these results are doubtful; see the notes after them.", "structure": {"cell": {"a": 5.674, "b": 5.835, "c": 8.489, "beta": 104.52}, "sites": [["Na", "2a", 0, 0, 0], ["Na", "8j", 0.1854, 0.2545, 0.3359], ["Au", "2b", 0, 0.5, 0], ["O", "2c", 0, 0, 0.5], ["O", "4i", 0.3712, 0, 0.2005]], "relaxed_in": "r²SCAN", "starting_structure": "a calculated one from the Alexandria database"}, "values": {"filled_shells": {"Au 5d": {"electrons_per_atom": 9.4, "centre_eV": -3.17, "lower_mark_eV": -4.4, "upper_mark_eV": -0.8}, "O 2p": {"electrons_per_atom": 5.3, "centre_eV": -1.32, "lower_mark_eV": -3.9, "upper_mark_eV": -0.2}}, "shares_within_0.3_eV_of_the_valence_band_top_percent": {"O 2p": 74, "Au 5d": 23, "the rest": 3}, "shares_within_0.3_eV_of_the_conduction_band_bottom_percent": {"Au 5d": 12, "O 2p": 12, "the rest": 76}, "shares_of_the_highest_filled_state_percent": {"O 2p": 76, "Au 5d": 21, "the rest": 2}, "shares_of_the_lowest_empty_state_percent": {"Au 5d": 16, "O 2p": 8, "the rest": 76}}, "ground_state": {"method": "r²SCAN", "program": "our DFT code", "energy_above_hull_meV_per_atom": 24, "magnetic_order": "none"}, "notes_on_the_results": {"notes": ["The rest of the states lies in shells that aren't named, such as most elements' outer s, or in no orbital, as between the atoms. At the conduction-band bottom it is so large that the named shells are a poor description. Most metals' empty p shells aren't projected on, so their neighbours' counts and shares take in part of that weight.", "The remaining notes are on the crystal's structure and ground state.", "The crystal's relaxation began in space group P-1 with 18 atoms in the primitive cell, and ended within 0.03 Å of the higher symmetry of space group C2/m."]}, "run_times": {"this_property": ["Our DFT code, r²SCAN single point with density of states (9 atoms, 147 k-points, 1,372-point k-mesh for the density of states): 19 s on 16 vCPUs (Intel Xeon)."]}}